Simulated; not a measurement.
{"formula": "SnSbSe4", "space_group": "P2/m", "property": "electric field gradients and quadrupole couplings", "method": {"name": "r²SCAN+rVV10", "program": "dft", "known_error": "In our tests on 74 crystals, 83 quadrupole couplings of various elements lay typically 10% from the measured ones, and within 25% four times in five, though small ones can be far off."}, "notes": ["The gradients are for atoms at rest. Vzz is the tensor's principal value of largest size. A coupling is the size of eQVzz/h, for the isotope's tabulated quadrupole moment Q (Stone, IAEA, INDC(NDS)-0833, 2021). A site's number counts its element's sites in the structure's order.", "Spin–orbit coupling is left out, which can move the gradients at and beside Sn and Sb. In our tests it moved some heavy elements' by next to nothing, and Bi's in Bi₂Se₃ by over half."], "caution": "Some of these results are doubtful; see the notes after them.", "values": {"sites": {"Sn": {"Vzz_1e21_V_per_m2": 0.93, "asymmetry": 0.06}, "Sb": {"Vzz_1e21_V_per_m2": 1.61, "asymmetry": 0.68, "Vzz_axis": "at 48° to its shortest bond (to Se)", "isotope": "121Sb", "quadrupole_coupling_size_MHz": 21.1, "highest_NQR_line_MHz": 5.89}, "Se1": {"Vzz_1e21_V_per_m2": 5.88, "asymmetry": 0.89}, "Se2": {"Vzz_1e21_V_per_m2": -7.65, "asymmetry": 0.13}}}, "structure": {"cell": {"a": 6.698, "b": 3.82, "c": 6.251, "beta": 91.13}, "sites": [["Sn", "1a", 0, 0, 0], ["Sb", "1e", 0.5, 0.5, 0], ["Se", "2m", 0.3307, 0, 0.2609], ["Se", "2n", 0.1557, 0.5, 0.7446]], "relaxed_in": "r²SCAN+rVV10", "starting_structure": "a calculated one from the Alexandria database"}, "ground_state": {"method": "r²SCAN+rVV10", "program": "dft", "energy_above_hull_meV_per_atom": 38, "magnetic_order": "none"}, "notes_on_the_results": {"notes": ["By Löwdin's projections, Sb's p orbital along the axis of Vzz holds 0.83 electrons, and the two across it 0.85 each on average. These counts move charge from anions to cations, so they compare only between sites with like neighbours, and to about 0.03 electron. In our tests an imbalance of under 0.2 electron followed the gradient poorly.", "At Sn, Se1 and Se2, a coarser mesh of k-points may change the gradient by up to a quarter, or by 0.04 × 10²¹ V/m² where it is small.", "Where the asymmetry is near 1, Vzz's sign and axis say little."]}, "run_times": {"this_property": ["r²SCAN+rVV10 single point with electric field gradients, 2 runs (6 atoms): 8 s (1,176 k-points) and 36 s (2,430 k-points) on 16 vCPUs.", "r²SCAN+rVV10 single point (6 atoms, 560 k-points): 27 s on 16 vCPUs (Intel Xeon).", "Together these used 19 vCPU-minutes."]}}